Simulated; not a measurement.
{"formula": "RuSbTe", "space_group": "P2_1/c", "property": "Bader charges", "method": {"name": "r²SCAN, with Bader's analysis of the density", "program": "our DFT code", "known_error": "In our tests on over 100 crystals, our DFT code's and VASP's mean charges of an element differed by 0.01 e in the median, and by about 0.3 e at most, in perchlorates, where our DFT code's match a calculation with all the electrons."}, "notes": ["A Bader charge is not an oxidation state: in a salt it's usually smaller, and in an alloy it also counts how the atoms share the space.", "Our own script averages the atoms' charges, and gives any maximum of the density on a bond between two like atoms of a non-metal or metalloid to those atoms.", "The values leave out spin–orbit coupling."], "caution": "The crystal's structure or ground state is in some doubt; see the notes after the results.", "structure": {"cell": {"a": 6.649, "b": 6.565, "c": 6.712, "beta": 113.97}, "sites": [["Ru", "4e", 0.2234, 0.0003, 0.2062], ["Sb", "4e", 0.3592, 0.1397, 0.6179], ["Te", "4e", 0.1537, 0.6349, 0.3199]], "relaxed_in": "r²SCAN", "starting_structure": "a calculated one from the Materials Project"}, "values": {"mean_charges_e": {"Ru": -0.27, "Sb": 0.31, "Te": -0.04}, "mean_basin_volumes_Å3": {"Ru": 18.0, "Sb": 23.6, "Te": 25.3}}, "ground_state": {"method": "r²SCAN", "program": "our DFT code", "energy_above_hull_meV_per_atom": 0, "magnetic_order": "none"}, "notes_on_the_results": {"notes": ["The remaining notes are on the crystal's structure and ground state.", "Without spin–orbit coupling, a narrow gap in r²SCAN of a compound of Sb, Te, Hg or Tl can be too wide as well as too narrow."]}, "run_times": {"this_property": ["Our DFT code, r²SCAN single point with Bader charges (12 atoms, 150 k-points): 41 s on 4 vCPUs (Intel Xeon)."]}}